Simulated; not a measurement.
{"formula": "IrS2", "space_group": "Pnma", "property": "the gap and the moments in a hybrid functional", "method": {"name": "a hybrid functional, starting from the crystal as relaxed in r²SCAN", "program": "dft", "settings": {"hybrid": "PBE0"}, "run_in": "PBE0", "as_run": ["The DFT code calculated the crystal as relaxed in r²SCAN, with no atom moved, in PBE0, which has 25% exact exchange at every range, with the rest of exchange and correlation from PBE."], "in_general": "Bands and any moments are made self-consistent in the hybrid from the ground state's magnetic order, with atoms held and without spin–orbit coupling. The less a crystal screens, the more exact exchange it needs. In our tests against 125 nonmagnetic solids' measured gaps, HSE06 was mostly nearer where PBE0 gave under 5 eV, which averaged 0.5 too wide. PBE0 was nearer above. Beyond 6.5 eV both fell short. The DFT code gives the levels and the moments, and our own scripts find the band edges among them."}, "notes": ["The DFT code calculated the crystal as relaxed in r²SCAN, with no atom moved, in PBE0, which has 25% exact exchange at every range, with the rest of exchange and correlation from PBE."], "values": {"band_gap_by_PBE0_in_eV": 1.81}, "structure": {"cell": {"a": 19.947, "b": 3.58, "c": 5.655}, "sites": [["Ir", "4c", 0.0773, 0.25, 0.0733], ["Ir", "4c", 0.3039, 0.25, 0.0588], ["S", "4c", 0.1236, 0.25, 0.4531], ["S", "4c", 0.2633, 0.25, 0.6793], ["S", "4c", 0.3591, 0.25, 0.4366], ["S", "4c", 0.4914, 0.25, 0.7232]], "relaxed_in": "r²SCAN", "starting_structure": "a measured one from the Crystallography Open Database"}, "notes_on_the_results": {"notes": ["Band gap (PBE0): 1.81 eV, indirect, from a point near k = (0.08, 0.15, 0.19) to a point near k = (0, 0, 0.1). At their nearest, the two edges' k-points lie 0.29 Å⁻¹ apart. The least direct gap is 1.87 eV, at Γ. r²SCAN's own gap is 0.63 eV, and its least direct gap is 0.74 eV. Here k is in the reciprocal axes of the conventional cell."]}, "run_times": {"this_calculation": ["PBE0 single point (24 atoms, 42 k-points): 1.8 min on 32 vCPUs (AMD EPYC).", "PBE0 single point with band energies (24 atoms, 42 k-points, bands at 9 k-points): 4.2 min on 32 vCPUs (Intel Xeon).", "Together these used 3.2 vCPU-hours."]}}